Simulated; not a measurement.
{"property": "binding energies and charge levels of a defect pair", "host": "silicon", "formula": "Si", "space_group": "Fd-3m", "defect": "Ge on a site of Si next to an interstitial Fe", "symbol": "Ge_Si–Fe_i", "method": "The defects' values and the gaps are calculated by DFT, and not measured. The main ones are the hybrid HSE06's, with r²SCAN's beside them where those were obtained. The program is the DFT code, a plane-wave PAW code, at 420 eV, with one mean-value k-point in each supercell. In every functional the cell is held at r²SCAN's lattice, and the host's sites and the distances between them are r²SCAN's. At each charge r²SCAN relaxed many starts in the small cell (sites, bonds made or broken, spins and random moves), and the best of those in the main cell. HSE06 then relaxed the best few at the charges that might be stable, with further starts where a carrier might settle on one atom. In the main cell the lowest states' energies add r²SCAN's change from that k-point to a 2×2×2 mesh. Charged cells have Kumagai and Oba's correction (Phys. Rev. B 89, 195205), by our own code, with the static permittivity. Band edges are the perfect crystal's in the same functional, a hybrid's from a coarse mesh plus r²SCAN's change to a fine one, and they aren't shifted to the measured gap. As a check of the size, r²SCAN's lowest structures were relaxed again in the large cell. There is no spin–orbit coupling, dispersion term or vibrational energy. Each run's spin is collinear and fixed. Open shells with no net spin were tried only on dangling bonds in a covalent crystal, or where some moments had turned over by themselves. Holes on separate anions were mostly tried only with parallel spins, so their net spin is undecided.", "known_error": "Against 60 measured levels of pairs, most of them in Si and none a deep one in an oxide, this method's HSE06 missed by 0.09 eV on average and by at most 0.42, so close levels or spins may be in the wrong order, and 14 of the 60 came out metastable or at or beyond a band's edge. Against 18 measured binding energies HSE06 missed by 0.21 eV on average and by at most 0.74, nearly always binding too strongly. Other functionals' values weren't checked against measurements. Levels in wide-gap oxides and nitrides are probably less sure, since they move with the share of exact exchange. The large cell moved about 95% of r²SCAN's levels and bindings by 0.09 eV or less, though it tends to move a layered host's further. Searching 61 defects again, with three times the random moves, found a lower state in HSE06 for 5 of them, by 0.2 to 0.5 eV, and at 7 of 183 stable charges.", "definitions": "The two parts are nearest neighbours of their kinds of site, and an interstitial lies beside its partner or on an atom beside it. A binding energy is the separate parts' energy less the pair's, so it's positive where they attract. At a fixed charge the parts share it in the cheapest way that their counted states allow, which may leave a hole (h⁺) or an electron (e⁻) to the crystal. At a given Fermi level each has its own stable charge, and electrons come and go at that level. A neutral defect is the lowest of its neutral state and its charged ones with their carriers given to the crystal, at the band's edge or self-trapped. Each charge has the lowest sites, shape and spin that were found for it, so a level may join states on unlike sites. Levels are thermodynamic. Stable charges, structures and unlabelled values are HSE06's. A level at or just beyond an edge is of a localised state, and may lie inside the real gap, above all where HSE06's is too narrow. Another functional's values are for the same charges, from its own valence band, and may lie outside its own gap. They're left out where no such state was obtained in it, or its lowest isn't counted. A state isn't counted if a carrier has over 30% of its weight spread on the far half of the atoms, so shallow, hydrogen-like levels are missing, and such a donor or acceptor shows as charged across the gap. Nor is one in which the host breaks down at an extreme charge, by joining its anions with more holes than the parts bring or by further atoms leaving their sites, though most that have a milder charge's shape do count, as do most pairs with v_O at +2. Such states weren't searched in full. A state's energy is its cell's less the perfect cell's, with its electrons exchanged at the valence band's top and no reservoir for its atoms. Its nearest atoms are in Å from its middle. An atom's moment is the spin in its share of the cell, which can be a neighbour's dangling bond's. A small v is a vacancy.", "notes_with_values_in_HSE06_unless_they_name_another_method": [], "band_gap_eV": {"HSE06": 1.14, "r2SCAN": 0.77}, "binding_energies": {"at_fixed_charge": [{"reaction": "Ge_Si(0) + Fe_i(+1) → Ge_Si–Fe_i(+1)", "binding_eV": {"HSE06": -0.01, "r2SCAN": -0.03, "r2SCAN_in_the_large_cell": -0.03}}, {"reaction": "Ge_Si(0) + Fe_i(0) → Ge_Si–Fe_i(0)", "binding_eV": {"HSE06": -0.04, "r2SCAN": -0.05, "r2SCAN_in_the_large_cell": -0.05}}], "by_fermi_level_in_HSE06": [{"fermi_level": "the valence band's top", "reaction": "Ge_Si(0) + Fe_i(+1) → Ge_Si–Fe_i(+1)", "binding_eV": {"HSE06": -0.01}}, {"fermi_level": "mid-gap", "reaction": "Ge_Si(0) + Fe_i(+1) → Ge_Si–Fe_i(+1)", "binding_eV": {"HSE06": -0.01}}, {"fermi_level": "the conduction band's bottom", "reaction": "Ge_Si(0) + Fe_i(0) → Ge_Si–Fe_i(0)", "binding_eV": {"HSE06": -0.04}}], "between_neutral_defects_in_HSE06": {"binding_eV": {"HSE06": -0.04}, "with_their_carriers_in_the_crystal": []}}, "stable_charges_in_HSE06": [1, 0], "charge_transition_levels": [{"transition": "(+1/0)", "above_valence_band_eV": {"HSE06": 0.76, "r2SCAN": 0.16, "r2SCAN_in_the_large_cell": 0.16}, "below_conduction_band_in_HSE06_eV": 0.38}], "parts_alone": {"Ge_Si": {"stable_charges_in_HSE06": [0], "charge_transition_levels": []}, "Fe_i": {"stable_charges_in_HSE06": [1, 0], "charge_transition_levels": [{"transition": "(+1/0)", "above_valence_band_eV": {"HSE06": 0.73, "r2SCAN": 0.14, "r2SCAN_in_the_large_cell": 0.14}, "below_conduction_band_in_HSE06_eV": 0.41}]}}, "states": [{"method": "HSE06, with r²SCAN's change to the finer mesh in its energy", "charge": 2, "stable_for_fermi_levels_eV": null, "net_spin_μB": 4, "structure": "One Ge lies on a 4-fold site of Si, with 4 Si at 2.40 to 2.47 Å and 1 Fe at 2.72 Å. One Fe lies between the sites, with 9 Si at 2.43 to 2.84 Å and 1 Ge at 2.72 Å. Those two atoms are 2.72 Å apart. Its largest moments, in μB, are 3.18 on Fe.", "energy_eV": {"HSE06": -8137.317}, "of_which_Kumagai_Oba_correction_eV": 0.552}, {"method": "HSE06, with r²SCAN's change to the finer mesh in its energy", "charge": 1, "stable_for_fermi_levels_eV": [0.0, 0.76], "net_spin_μB": 3, "structure": "One Ge lies on a 4-fold site of Si, with 4 Si at 2.39 to 2.43 Å and 1 Fe at 2.83 Å. One Fe lies between the sites, with 9 Si at 2.41 to 2.79 Å and 1 Ge at 2.83 Å. Those two atoms are 2.83 Å apart. Its largest moments, in μB, are 2.76 on Fe.", "energy_eV": {"HSE06": -8137.652}, "of_which_Kumagai_Oba_correction_eV": 0.177, "nearest_atoms": ["Ge -0.01 -0.01 -1.41", "Fe 0.01 0.01 1.41", "Si -1.41 -1.41 -2.75", "Si 1.40 1.39 -2.75", "Si -1.41 -1.41 2.75", "Si 1.38 -1.42 -0.01", "Si -1.42 1.38 -0.01", "Si 1.45 1.44 2.82", "Si 0.02 0.01 4.10", "Si 0.02 2.72 1.40", "Si 2.73 0.01 1.40", "Si -2.78 -0.01 1.37", "Si -0.01 -2.78 1.38"], "next_state_found": {"method": "HSE06, with r²SCAN's change to the finer mesh in its energy", "higher_by_eV": {"HSE06": 0.05}, "net_spin_μB": 3, "structure": "One Ge lies on a 4-fold site of Si, with 4 Si at 2.36 to 2.43 Å and 1 Fe at 2.52 Å. One Fe lies between the sites, with 9 Si at 2.42 to 2.78 Å and 1 Ge at 2.52 Å. Those two atoms are 2.52 Å apart. Its largest moments, in μB, are 2.77 on Fe."}}, {"method": "HSE06, with r²SCAN's change to the finer mesh in its energy", "charge": 0, "stable_for_fermi_levels_eV": [0.76, 1.14], "net_spin_μB": 2, "structure": "One Fe lies between the sites, with 9 Si at 2.36 to 2.74 Å and 1 Ge at 2.80 Å. One Ge lies on a 4-fold site of Si, with 4 Si at 2.39 to 2.42 Å and 1 Fe at 2.80 Å. Those two atoms are 2.80 Å apart. Its largest moments, in μB, are 2.24 on Fe.", "energy_eV": {"HSE06": -8136.888}, "of_which_Kumagai_Oba_correction_eV": 0, "nearest_atoms": ["Fe 0.00 -0.01 1.40", "Ge 0.00 0.01 -1.40", "Si -1.38 -1.38 2.74", "Si 1.39 1.38 2.74", "Si -1.38 -1.39 -2.75", "Si 1.40 1.39 -2.76", "Si 1.40 -1.39 -0.01", "Si -1.39 1.40 0.00", "Si 0.01 0.00 4.09", "Si 0.00 -2.74 1.36", "Si -2.73 0.00 1.36", "Si 2.74 0.00 1.36", "Si 0.01 2.74 1.36"], "next_state_found": {"method": "HSE06, with r²SCAN's change to the finer mesh in its energy", "higher_by_eV": {"HSE06": 0.11}, "net_spin_μB": 2, "structure": "One Ge lies on a 4-fold site of Si, with 4 Si at 2.38 to 2.43 Å and 1 Fe at 2.49 Å. One Fe lies between the sites, with 9 Si at 2.38 to 2.79 Å and 1 Ge at 2.49 Å. Those two atoms are 2.49 Å apart. Its largest moments, in μB, are 2.28 on Fe."}}], "search": {"charges_tried": [-1, 0, 1, 2, 3], "r2SCAN_relaxations_in_the_small_cell": 265, "r2SCAN_relaxations_in_the_main_cell": 19, "HSE06_relaxations": 9}, "host_crystal": {"lattice": "relaxed in r²SCAN", "primitive_cell_Å": ["0.0000 2.7221 -2.7221", "-2.7221 -2.7221 0.0000", "0.0000 2.7221 2.7221"], "atoms_Å": ["Si -2.0415 0.6805 -2.0416", "Si -0.6805 2.0416 2.0416"], "static_permittivity_in_r2SCAN_xx_yy_zz": [11.7, 11.7, 11.7], "supercells": {"small": {"atoms": 64, "nearest_image_Å": 10.9}, "main": {"atoms": 216, "nearest_image_Å": 16.3, "matrix": [[-3, -6, -3], [-3, 0, 3], [-3, 0, -3]], "k_point": [0.23, -0.23, -0.25]}, "large": {"atoms": 512, "nearest_image_Å": 21.8}}}, "run_times": ["search of many r²SCAN relaxations, four at a time, in the small cell, 8 runs (64 to 65 atoms): 507 to 2,350 s each on 16 vCPUs (AMD EPYC, Intel Xeon).", "r²SCAN relaxation, in the main cell, 20 runs: 70 to 618 s each on 8 vCPUs (AMD EPYC).", "HSE06 band edges, in the primitive cell (2 atoms): 7 s on 32 vCPUs (AMD EPYC).", "r²SCAN band edges, in the primitive cell, 2 runs (2 atoms): 6 to 14 s each on 32 vCPUs (AMD EPYC).", "HSE06 relaxation, in the main cell, 10 runs: 7 to 55 s each on one H100.", "r²SCAN single point, in the main cell on 2×2×2 k-points, 14 runs: 87 to 610 s each on 16 vCPUs (AMD EPYC).", "r²SCAN single point, in the main cell, 6 runs: 134 to 239 s each on 8 vCPUs (AMD EPYC).", "r²SCAN relaxation, in the large cell: 113 s on 32 vCPUs (AMD EPYC).", "r²SCAN relaxation, in the large cell, 2 runs: 16 to 19 s each on one H100."]}